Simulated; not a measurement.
{"material": "amorphous SiO₂/largely crystalline HfO₂ with an oxide layer of 75% Tc and 25% B", "family": "dipole layers between amorphous silica and largely crystalline hafnia", "design": {"dopant": "B", "codopant": "Tc", "share": 75}, "added_cations_1e14_per_cm2": {"B": 1.81, "Tc": 5.44}, "method": "Learned potentials made this structure. NEP89 quenched the two films, and PET-MAD relaxed them, and then, with every mass set to 25 u, melted the middle of the stack at 5000 K, held it at 3200 K for 4.5 ps, cooled it to 1400 K in 9 ps and then to 100 K, and relaxed it. r²SCAN at 500 eV (PAW, Γ point, dipole correction) then relaxed it for up to 12 steps, towards 0.12 eV/Å. Atoms tagged 0 stayed where the potentials put them, and those tagged 2 moved as one body. The undoped stacks' and crystalline oxides' values were calculated beforehand in the DFT code, with the same PAW files. A threshold shift is the vacuum step of a blank, which is the same stack with a layer of HfO₂, less this stack's. In trials with Tc alone, no chain of bonds joined the silica to the hafnia in 8 of 11 cells. The shift of such a cell is that of two separate faces with the oxide between them, and not of a bonded gate stack.", "check_against_measurements": "This method missed its check: for six elements, differences between mean shifts were 0.32 V off, where 0.25 was allowed and predicting no change gives 0.44. That supports a large change's direction, and not its size. The other quantities are unchecked. No measured shift was compared for B. No measured shift was compared for Tc.", "limits": "There is no silicon channel, gate metal or fixed charge, and the layer was put at the interface by hand. The potentials have no explicit long-range electrostatics. PET-MAD's energies favour large dipoles more than r²SCAN's do, so it probably exaggerates differences between layers. The slab's free faces can set its gap. The melt's height is fixed by an assumed volume for each oxide, which the added thickness mostly repeats.", "note": "This is one small glass. Its step scatters from glass to glass by 0.6 to 1.2 V, depending on the layer, so only the mean of many is a prediction. A state's shares are as the DFT code divides it among the atoms, and another division would give other shares.", "zero_of_the_shifts": "The blank only adds HfO₂ to HfO₂, which should shift nothing, yet its vacuum step lies 0.26 ± 0.05 V from that of the stack with no layer, for an unknown cause. So the zero of these shifts is unsure by about that much, and those from the blank were mostly more negative than the measured ones.", "left_out_of_the_mean_because": "the gap was under 0.2 eV", "r2SCAN": {"vacuum_step_hafnia_less_silica_eV": -2.663, "slab_gap_eV": 0.016, "highest_filled_state_shares": {"O": 0.96, "Si": 0.04, "Hf": 0.0, "B": 0.0, "Tc": 0.0}, "lowest_empty_state_shares": {"O": 0.41, "Si": 0.0, "Hf": 0.04, "B": 0.0, "Tc": 0.56}, "threshold_shift_V": 1.368, "largest_force_left_eV_per_angstrom": 1.184, "dopants": {"B": {"effective_coordination_number": 2.99, "oxygen_bond_angstrom": 1.383, "share_of_its_oxygens_on_Si": 0.5, "share_of_its_oxygens_on_Hf": 0.5}, "Tc": {"effective_coordination_number": 3.95, "oxygen_bond_angstrom": 1.724, "share_of_its_oxygens_on_Si": 0.08, "share_of_its_oxygens_on_Hf": 0.44}}, "Si_O_Si_bridges": 45, "oxygens_on_one_Si": 6, "O_O_bonds": 0}, "structure_from_the_learned_potentials": {"cell_angstrom": [10.5, 10.5, 31.0], "elements": "O O Si O O O O Si O O O Si O O O Si O Si Si O O O O O O O Si O Si Si O O O Si O O Si O Si O Si O O O O Si O O Si O Si O O O O Si O O Si O O Si Si O O Si Si O Si Si O O O O Hf O O O O O O O O O Hf Hf O Hf Hf O O Hf O Hf O O O Hf O Hf Hf O O O O O O Hf Hf O O O Hf Hf O O Hf O Hf O O Hf O O O Hf O O O O Hf Hf O Hf O O O Hf O O O O Hf Hf O O O O B O O O Tc O O O Tc O O O O O O B Tc O O O O Tc O O Tc Tc O O", "tags": "10001001100001100100101100100110101011111001100111110011100001001111001122121112221222121112211211212121222122111212121122221221111222112111212111111111111111111111111111111111", "positions_angstrom": [[6.556, 9.116, 9.745], [10.329, 9.98, 5.23], [3.38, 1.358, 5.933], [6.757, 5.049, 8.127], [0.52, 9.613, 9.854], [6.169, 8.656, 5.43], [4.841, 9.188, 7.612], [2.381, 7.397, 10.784], [5.244, 2.815, 12.25], [3.032, 5.545, 5.005], [8.821, 7.913, 5.306], [7.364, 7.682, 5.973], [7.902, 3.769, 6.158], [8.591, 7.747, 10.187], [2.346, 9.544, 8.039], [0.332, 0.782, 6.048], [10.494, 8.426, 7.338], [4.333, 2.028, 8.804], [10.331, 9.633, 8.427], [9.469, 2.91, 8.154], [9.861, 4.42, 10.75], [4.723, 3.605, 8.754], [7.724, 10.062, 14.995], [5.692, 1.154, 8.953], [10.488, 4.592, 6.45], [1.016, 7.548, 5.039], [10.349, 3.506, 9.446], [3.54, 8.05, 5.667], [9.413, 3.357, 6.593], [4.213, 3.999, 11.866], [5.107, 4.921, 10.772], [0.295, 0.471, 7.652], [0.664, 2.275, 10.064], [10.304, 8.426, 5.708], [6.031, 5.431, 19.758], [1.853, 0.997, 5.612], [0.897, 9.786, 11.394], [7.08, 3.088, 18.322], [5.724, 10.442, 10.044], [1.251, 5.211, 12.677], [2.05, 1.99, 10.846], [9.912, 2.078, 5.726], [6.963, 6.157, 5.669], [6.968, 3.252, 10.251], [0.932, 4.566, 8.894], [3.625, 4.202, 5.771], [1.872, 6.428, 7.17], [2.077, 8.734, 11.656], [7.824, 8.564, 8.975], [3.304, 7.574, 9.479], [5.978, 4.321, 9.462], [1.521, 0.747, 11.791], [3.558, 1.579, 7.54], [3.666, 2.724, 5.081], [6.43, 0.716, 11.305], [3.634, 9.042, 8.767], [4.246, 9.812, 10.101], [4.324, 0.111, 5.466], [2.386, 6.914, 5.686], [5.187, 4.408, 6.138], [7.48, 7.823, 7.572], [8.993, 8.004, 11.752], [4.714, 9.126, 6.011], [2.556, 3.998, 6.994], [10.001, 9.264, 12.1], [0.169, 5.648, 11.505], [6.621, 2.306, 11.556], [3.3, 1.58, 9.947], [6.7, 4.818, 6.515], [1.29, 4.928, 7.406], [9.581, 6.584, 12.248], [8.741, 9.837, 8.653], [6.362, 5.747, 25.931], [1.112, 8.501, 24.17], [2.727, 3.529, 20.33], [1.103, 5.773, 23.979], [8.458, 5.433, 17.418], [0.786, 2.407, 20.169], [3.591, 5.36, 19.705], [4.615, 8.503, 24.159], [4.614, 0.528, 23.974], [6.362, 0.497, 25.926], [3.429, 10.255, 17.42], [2.859, 5.748, 25.925], [9.864, 9.621, 24.468], [8.11, 1.784, 25.563], [2.723, 1.744, 21.636], [8.11, 7.033, 25.561], [0.898, 0.846, 21.938], [1.289, 8.718, 16.164], [10.139, 7.591, 18.883], [4.612, 1.786, 25.557], [4.61, 3.252, 24.168], [4.837, 1.338, 21.893], [6.452, 4.563, 22.389], [9.861, 8.186, 25.995], [5.537, 8.091, 18.963], [8.117, 0.608, 21.855], [6.359, 8.188, 25.983], [4.8, 5.449, 21.618], [4.611, 7.038, 25.552], [4.548, 3.376, 21.167], [6.359, 2.938, 25.992], [6.684, 1.872, 21.514], [1.107, 3.249, 24.168], [9.858, 5.744, 25.931], [8.117, 8.498, 24.17], [2.893, 0.26, 19.259], [9.857, 4.368, 24.461], [9.858, 2.936, 25.988], [8.068, 9.41, 20.536], [2.744, 4.848, 22.216], [10.037, 8.694, 20.55], [2.858, 4.369, 24.461], [9.992, 9.769, 22.342], [2.865, 8.187, 25.982], [5.987, 8.704, 20.802], [9.865, 0.495, 25.94], [10.121, 5.643, 18.658], [6.569, 7.029, 21.667], [2.859, 2.937, 25.988], [2.864, 9.62, 24.457], [8.117, 0.522, 23.983], [4.612, 5.773, 23.975], [9.837, 4.636, 22.385], [1.11, 1.784, 25.56], [2.866, 0.496, 25.925], [3.084, 2.156, 18.931], [0.977, 4.986, 20.05], [6.248, 10.0, 22.373], [8.093, 5.638, 21.845], [6.361, 4.369, 24.462], [8.108, 3.244, 24.168], [1.108, 7.035, 25.559], [9.7, 1.784, 22.012], [4.648, 10.35, 14.816], [8.109, 5.772, 23.979], [0.907, 5.855, 21.885], [7.699, 8.264, 12.74], [1.027, 10.238, 20.183], [1.107, 0.526, 23.979], [2.788, 9.54, 22.313], [6.368, 9.621, 24.457], [4.667, 6.468, 18.428], [9.108, 7.727, 15.238], [0.715, 0.895, 17.724], [3.127, 6.492, 11.887], [9.639, 7.03, 21.573], [2.849, 8.307, 21.7], [3.547, 7.09, 16.696], [2.376, 8.292, 18.759], [6.376, 7.696, 15.282], [1.962, 7.625, 17.218], [3.588, 2.179, 15.83], [4.062, 7.674, 21.416], [4.567, 10.497, 20.352], [7.149, 4.726, 18.432], [8.913, 1.298, 19.278], [5.881, 5.391, 17.289], [2.743, 3.353, 11.427], [10.174, 3.5, 17.947], [5.881, 1.1, 16.933], [1.637, 7.7, 21.366], [2.599, 5.506, 12.66], [7.83, 3.311, 14.314], [7.82, 2.478, 12.656], [3.62, 4.736, 13.205], [0.972, 6.629, 10.473], [1.091, 6.091, 17.22], [4.4, 0.756, 16.214], [6.352, 3.11, 15.076], [9.041, 2.672, 15.292], [7.724, 8.431, 14.592], [10.374, 1.972, 18.73], [8.084, 4.96, 14.121], [8.507, 5.08, 19.868]]}, "structure_after_r2SCAN": {"cell_angstrom": [10.5, 10.5, 31.0], "elements": "O O Si O O O O Si O O O Si O O O Si O Si Si O O O O O O O Si O Si Si O O O Si O O Si O Si O Si O O O O Si O O Si O Si O O O O Si O O Si O O Si Si O O Si Si O Si Si O O O O Hf O O O O O O O O O Hf Hf O Hf Hf O O Hf O Hf O O O Hf O Hf Hf O O O O O O Hf Hf O O O Hf Hf O O Hf O Hf O O Hf O O O Hf O O O O Hf Hf O Hf O O O Hf O O O O Hf Hf O O O O B O O O Tc O O O Tc O O O O O O B Tc O O O O Tc O O Tc Tc O O", "tags": "10001001100001100100101100100110101011111001100111110011100001001111001122121112221222121112211211212121222122111212121122221221111222112111212111111111111111111111111111111111", "positions_angstrom": [[6.58, 9.115, 9.756], [10.329, 9.98, 5.23], [3.38, 1.358, 5.933], [6.757, 5.049, 8.127], [0.627, 9.563, 9.806], [6.169, 8.656, 5.43], [4.841, 9.188, 7.612], [2.346, 7.393, 10.784], [5.365, 2.883, 12.324], [3.032, 5.545, 5.005], [8.821, 7.913, 5.306], [7.364, 7.682, 5.973], [7.902, 3.769, 6.158], [8.611, 7.679, 10.133], [2.422, 9.595, 7.963], [0.332, 0.782, 6.048], [10.494, 8.426, 7.338], [4.352, 2.025, 8.792], [10.331, 9.633, 8.427], [9.469, 2.91, 8.154], [9.871, 4.397, 10.773], [4.723, 3.605, 8.754], [7.296, 10.607, 14.24], [5.704, 1.132, 8.92], [10.488, 4.592, 6.45], [1.016, 7.548, 5.039], [10.361, 3.507, 9.443], [3.54, 8.05, 5.667], [9.413, 3.357, 6.593], [4.273, 4.003, 11.894], [5.133, 4.922, 10.772], [0.295, 0.471, 7.652], [0.724, 2.3, 10.048], [10.304, 8.426, 5.708], [5.292, 5.66, 19.293], [1.853, 0.997, 5.612], [0.91, 9.781, 11.371], [6.228, 3.182, 18.031], [5.733, 10.438, 10.029], [1.267, 5.214, 12.684], [2.093, 1.986, 10.85], [9.912, 2.078, 5.726], [6.963, 6.157, 5.669], [6.971, 3.24, 10.218], [0.923, 4.587, 8.896], [3.625, 4.202, 5.771], [1.872, 6.428, 7.17], [2.064, 8.713, 11.689], [7.835, 8.549, 8.97], [3.226, 7.596, 9.454], [5.981, 4.32, 9.45], [1.522, 0.74, 11.773], [3.558, 1.579, 7.54], [3.666, 2.724, 5.081], [6.388, 0.73, 11.301], [3.653, 9.032, 8.769], [4.262, 9.782, 10.102], [4.324, 0.111, 5.466], [2.386, 6.914, 5.686], [5.187, 4.408, 6.138], [7.48, 7.823, 7.572], [8.998, 7.982, 11.686], [4.714, 9.126, 6.011], [2.556, 3.998, 6.994], [9.981, 9.259, 12.02], [0.154, 5.636, 11.533], [6.662, 2.309, 11.537], [3.342, 1.563, 9.953], [6.7, 4.818, 6.515], [1.29, 4.928, 7.406], [9.559, 6.585, 12.275], [8.758, 9.837, 8.713], [5.389, 6.089, 25.45], [0.139, 8.843, 23.689], [1.809, 3.824, 19.908], [0.131, 6.115, 23.498], [7.71, 5.397, 16.914], [-0.122, 2.636, 19.551], [2.749, 5.664, 19.263], [3.643, 8.845, 23.678], [3.642, 0.87, 23.492], [5.39, 0.839, 25.445], [3.031, 10.631, 16.903], [1.887, 6.09, 25.444], [8.892, 9.963, 23.987], [7.138, 2.126, 25.082], [1.734, 2.159, 21.281], [7.138, 7.375, 25.08], [-0.03, 1.116, 21.391], [0.945, 8.774, 14.935], [9.148, 7.763, 18.508], [3.639, 2.128, 25.076], [3.638, 3.593, 23.687], [3.857, 1.64, 21.413], [5.504, 4.901, 21.923], [8.889, 8.528, 25.514], [4.543, 8.284, 18.498], [7.149, 0.893, 21.385], [5.387, 8.53, 25.501], [3.844, 5.786, 21.191], [3.639, 7.38, 25.071], [3.613, 3.705, 20.751], [5.387, 3.28, 25.511], [5.708, 2.152, 21.042], [0.135, 3.59, 23.686], [8.886, 6.086, 25.45], [7.145, 8.84, 23.689], [2.057, 0.523, 18.563], [8.884, 4.71, 23.98], [8.886, 3.278, 25.507], [7.118, 9.771, 20.027], [1.782, 5.203, 21.756], [9.086, 9.001, 20.06], [1.886, 4.711, 23.98], [9.031, 10.072, 21.865], [1.892, 8.529, 25.501], [4.984, 9.027, 20.3], [8.892, 0.837, 25.458], [9.3, 5.886, 18.113], [5.566, 7.345, 21.162], [1.886, 3.279, 25.506], [1.892, 9.962, 23.976], [7.145, 0.864, 23.502], [3.64, 6.115, 23.494], [8.87, 4.96, 21.896], [0.137, 2.126, 25.078], [1.894, 0.838, 25.443], [2.277, 2.447, 18.547], [0.107, 5.278, 19.574], [5.274, 10.285, 21.9], [7.133, 5.952, 21.309], [5.389, 4.711, 23.981], [7.136, 3.586, 23.687], [0.136, 7.377, 25.078], [8.744, 2.041, 21.338], [4.247, 10.734, 14.308], [7.136, 6.114, 23.498], [-0.072, 6.181, 21.406], [7.64, 8.302, 12.577], [0.12, 10.501, 19.658], [0.134, 0.868, 23.498], [1.772, 9.894, 21.836], [5.396, 9.962, 23.976], [3.928, 6.56, 17.949], [8.632, 8.468, 15.316], [0.365, 1.122, 17.141], [3.131, 6.47, 11.839], [8.656, 7.366, 21.154], [1.855, 8.666, 21.207], [2.766, 7.156, 16.281], [1.21, 8.952, 17.699], [5.923, 8.327, 14.888], [1.206, 7.924, 16.327], [3.938, 2.623, 15.693], [3.074, 8.046, 20.961], [3.591, 10.775, 19.884], [6.368, 4.822, 17.981], [8.308, 1.553, 18.06], [5.112, 5.429, 16.802], [2.82, 3.309, 11.476], [9.804, 3.805, 17.199], [5.792, 0.733, 16.573], [0.66, 8.034, 20.856], [2.62, 5.497, 12.634], [8.321, 2.97, 14.224], [7.987, 2.417, 12.507], [3.652, 4.762, 13.205], [0.93, 6.634, 10.499], [0.074, 6.613, 16.526], [4.276, 0.958, 15.827], [6.916, 3.074, 15.112], [9.406, 1.917, 15.008], [7.368, 8.933, 14.277], [9.829, 2.24, 17.93], [9.023, 4.503, 14.158], [7.733, 5.289, 19.372]]}, "run_times": ["melt and quench of 2 cells with the learned potential PET-MAD, 64 runs (176 atoms): 3,810 to 7,221 s each on 4 vCPUs (AMD EPYC).", "r²SCAN relaxation, 127 runs (176 atoms): 197 to 989 s each on 16 vCPUs (AMD EPYC, Intel Xeon).", "HSE06 single point, 3 runs (176 atoms): 1,290 to 1,454 s each on 16 vCPUs (AMD EPYC, Intel Xeon)."]}